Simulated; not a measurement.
{"formula": "Ce6CO5", "space_group": "C2/m", "property": "plasma frequency and Fermi velocity", "method": {"name": "r²SCAN", "program": "The DFT code and BoltzTraP2 26.3.1", "known_error": "In our tests on 28 metals, its plasma frequencies missed the measured ones by 13% in the median and were mostly too high, most of all in the magnets Fe and FeSn, at 1.7 and 2.6 times the measured."}, "notes": ["The sums over the Fermi surface are at 300 K, without spin–orbit coupling. The plasma frequency is Drude's, unscreened. All electrons are taken to have one mean free path λ, which isn't calculated. Correlations that make electrons heavier are left out.", "These are the figures of the magnetic order that is given, and can change much with that order.", "Where Ce's 4f states lie at the Fermi level, their correlation can make the real velocity and plasma frequency far lower.", "The remaining notes are on the crystal's structure and ground state.", "r²SCAN leaves the 4f electron of trivalent Ce at the Fermi level, which can make an insulator a metal. A partly filled 4f shell has several states in r²SCAN, and a calculation can end in one that is up to 0.1 eV per atom above the lowest.", "Without a U, r²SCAN can turn an insulating oxide or halide with moments into a metal.", "r²SCAN can give a metal moments that are too large, or that the real one lacks, and can choose the wrong order."], "caution": "Some of these results are doubtful; see the notes after them.", "structure": {"cell": {"a": 6.197, "b": 10.747, "c": 6.202, "beta": 109.59}, "sites": [["Ce", "4i", 0.2508, 0, 0.7513], ["Ce", "8j", 0.2501, 0.3336, 0.7495], ["C", "2a", 0, 0, 0], ["O", "2d", 0, 0.5, 0.5], ["O", "4g", 0, 0.3325, 0], ["O", "4h", 0, 0.1607, 0.5]], "relaxed_in": "r²SCAN", "starting_structure": "a calculated one from the Alexandria database"}, "values": {"plasma_frequency_eV": 3.05, "rms_fermi_velocity_1e5_m_per_s": 2.45, "resistivity_times_mean_free_path_1e-16_ohm_m2": 15.8, "lowest_plasma_frequency_eV": 2.72, "highest_plasma_frequency_eV": 3.23, "resistivity_times_mean_free_path_along_best_axis_1e-16_ohm_m2": 13.7, "resistivity_times_mean_free_path_along_worst_axis_1e-16_ohm_m2": 22.3}, "ground_state": {"method": "r²SCAN", "program": "dft", "energy_above_hull_meV_per_atom": 0, "magnetic_order": "antiferromagnetic", "kind_of_order_is_decided_in_this_method": false}, "notes_on_the_results": {"notes": ["The plasma frequency is 3.23 eV along b, 3.17 at 4° from [101] and 2.72 at 4° from [10−1], with a root mean square of 3.05. On their own k-mesh, these sums have 0.96 states per eV and atom at the Fermi level.", "The resistivity times λ is 13.7 × 10⁻¹⁶ Ω m² along b, 13.9 along [101] and 22.3 along [10−1], with a harmonic mean of 15.8.", "These figures aren't quite converged: between the two densest k-meshes that were used, the lowest, the middle and the highest plasma frequency differ by 0.04, 0.19 and 0.08 eV, and their root mean square by 3%.", "A check of the slopes at some points suggests that the interpolation makes the plasma frequency about 5% too low.", "The remaining notes are on the crystal's structure and ground state.", "The magnetic order is undecided, since the lowest states are too close to rank with confidence."]}, "run_times": {"this_property": ["r²SCAN single point with band energies, 33 runs (24 atoms, 256 k-points, spin-polarised): from 1.7 min (bands at 547 k-points) to 6.4 min (bands at 320 k-points) on 16 vCPUs, summing to 2.1 h.", "BoltzTraP2, band interpolation and Boltzmann transport, 4 runs (24 atoms, 30 bands): from 5 s (164 irreducible k-points) to 16 s (1,142 irreducible k-points) on 4 vCPUs, summing to 36 s.", "BoltzTraP2, band interpolation and Boltzmann transport, 2 runs (24 atoms, 30 bands): 35 s (3,250 irreducible k-points) and 3.8 min (8,757 irreducible k-points) on 32 vCPUs (Intel Xeon).", "Together these used 36 vCPU-hours."]}}